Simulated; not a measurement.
{"formula": "CsAg2CrCl8", "space_group": "P-1", "property": "orbital make-up of the electronic states", "method": {"name": "r²SCAN+U+rVV10 (U = 1 eV on Cr), with Löwdin's projections of the states", "program": "our DFT code", "known_error": "In our tests on eleven compounds of Cr to Ni, VASP's U, which acts on other orbitals than our DFT code's, gave the d states 1 to 9 points more of the valence edge, in one made the lowest empty state another band's, and moved the d states' centre up by up to 0.4 eV and the anion's p down by up to 0.6 in the five where those were compared, while another choice of orbitals often changes a share by 10 to 60% of itself."}, "notes": ["Our DFT code projects the states on free atoms' orbitals, made orthogonal by Löwdin's method, and our own script averages over energy, so counts and shares are approximate.", "A shell's centre is the mean energy of the middle 80% of its filled states, over all its element's atoms, and its marks are the means around their 10% and 90% points. Its count includes its share of the bonds, so a formally empty shell has one too.", "Energies are from the valence-band top, and states are counted down to −12 eV, or −17 for Cs 5p, Cr 3d and Cl 3p. A shell may have gaps between its marks, so its centre is a mean and needn't be a level. Weight in a distant band can pull a mark far out, and the centre too.", "The U lowers the filled states of the shell that it acts on and raises the empty ones, so these figures depend on its size.", "The shares of the highest filled and the lowest empty state are means over any states that are degenerate with them. Those within 0.3 eV can differ, since a flatter band nearby can outweigh that state.", "The rest of the states lies in shells that aren't named, such as most elements' outer s, or in no orbital, as between the atoms. Most metals' empty p shells aren't projected on, so their neighbours' counts and shares take in part of that weight.", "The empty d shell of Cs isn't projected on, so the other atoms' shares take in part of that weight.", "These states are calculated without spin–orbit coupling, which would split Cs 5p.", "The remaining notes are on the crystal's structure and ground state.", "r²SCAN+U+rVV10 can choose the wrong magnetic order, or give one to a crystal that really has none."], "caution": "The crystal's structure or ground state is in some doubt; see the notes after the results.", "structure": {"cell": {"a": 6.281, "b": 6.529, "c": 8.117, "alpha": 75.84, "beta": 83.5, "gamma": 90.8}, "sites": [["Cs", "1a", 0, 0, 0], ["Ag", "2i", 0.4203, 0.496, 0.2179], ["Cr", "1g", 0, 0.5, 0.5], ["Cl", "2i", 0.1111, 0.5207, 0.7632], ["Cl", "2i", 0.25, 0.2386, 0.4766], ["Cl", "2i", 0.2678, 0.7612, 0.3583], ["Cl", "2i", 0.4912, 0.2297, 0.0541]], "relaxed_in": "r²SCAN+U+rVV10 (U = 1 eV on Cr)", "starting_structure": "a calculated one from the Alexandria database"}, "values": {"filled_shells": {"Cs 5p": {"electrons_per_atom": 6.0, "centre_eV": -6.51, "lower_mark_eV": -6.6, "upper_mark_eV": -6.1}, "Ag 4d": {"electrons_per_atom": 9.5, "centre_eV": -3.31, "lower_mark_eV": -4.8, "upper_mark_eV": -1.4}, "Cr 3d": {"electrons_per_atom": 4.5, "centre_eV": -2.31, "lower_mark_eV": -5.2, "upper_mark_eV": -0.6}, "Cl 3p": {"electrons_per_atom": 5.5, "centre_eV": -2.25, "lower_mark_eV": -4.4, "upper_mark_eV": -0.6}}, "shares_within_0.3_eV_of_the_valence_band_top_percent": {"Cl 3p": 72, "Ag 4d": 26, "Cr 3d": 1, "the rest": 1}, "shares_within_0.3_eV_of_the_conduction_band_bottom_percent": {"Cl 3p": 62, "Ag 4d": 35, "the rest": 2}, "shares_of_the_highest_filled_state_percent": {"Cl 3p": 73, "Ag 4d": 25, "Cr 3d": 1, "the rest": 1}, "shares_of_the_lowest_empty_state_percent": {"Cl 3p": 60, "Ag 4d": 37, "the rest": 2}}, "ground_state": {"method": "r²SCAN+U+rVV10", "program": "our DFT code", "energy_above_hull_meV_per_atom": 58, "magnetic_order": "antiferromagnetic"}, "notes_on_the_results": {"notes": ["The highest energy at which Cs 5p holds most of the states is −6.40 eV, and the next band begins 1.10 eV above that.", "The remaining notes are on the crystal's structure and ground state.", "The electrons with a U may settle in several states, and this is the lowest that a search found in this cell.", "The crystal has moments on Ag, which has no U, and in our tests on such compounds the gap in r²SCAN+U+rVV10 was typically a third of HSE06's."]}, "run_times": {"this_property": ["Our DFT code, r²SCAN+U+rVV10 single point with density of states (24 atoms, 4×4×4 k-mesh, 7×7×7 k-mesh for the density of states, spin-polarised): 2.7 min on 16 vCPUs (AMD EPYC)."]}}